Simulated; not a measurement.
{"formula": "LaAgO3", "space_group": "Pbcm", "property": "electronic permittivity and Born charges", "method": {"name": "HSE06 perturbation theory, with the ions held, on the structure from r²SCAN", "program": "dft", "known_error": "In our tests of HSE06 on 19 crystals without moments, the electronic permittivity was typically 2% from the measured one, and at worst 35% too low."}, "notes": ["The indices and the reflectance, at normal incidence, hold well below the gap and above the vibrations, and the polarisability is by Clausius and Mossotti's relation. A single permittivity is a mean over directions, and the single index and the reflectance follow from the mean electronic permittivity. The principal indices are listed lowest first, and the birefringence is their spread.", "Tensors have x along a and y in the plane of a and b, and a Born tensor is that of the atom at its site's listed position, with a row for each direction of the field. An element's sites are numbered in the structure's order.", "The structure's stability wasn't tested in HSE06.", "The remaining notes are on the crystal's structure and ground state.", "In our tests on oxides and fluorides of Cu or Ag that is beyond divalent, the gap in r²SCAN was typically 45 to 65% narrower than HSE06's, which may itself be too wide."], "caution": "The crystal's structure or ground state is in some doubt; see the notes after the results.", "values": {"electronic_permittivity": 5.34, "refractive_index": 2.31, "principal_refractive_indices": [2.029, 2.278, 2.592], "birefringence": 0.563, "reflectance_below_the_gap": 0.157, "electronic_polarisability_Å3_per_formula_unit": 10.6, "electronic_permittivity_tensor": [[4.12, 0, 0], [0, 5.19, 0], [0, 0, 6.72]], "born_charges_e": [{"site": "Ag", "mean": 2.07, "tensor": [[0.89, -0.63, 0], [-1.28, 1.95, 0], [0, 0, 3.38]]}, {"site": "La", "mean": 4.4, "tensor": [[4.36, 0.81, 0], [0, 4.42, 0], [0, 0, 4.41]]}, {"site": "O1", "mean": -1.83, "tensor": [[-1.05, 0, 0], [0, -1.99, 0.61], [0, 0.98, -2.45]]}, {"site": "O2", "mean": -2.32, "tensor": [[-2.1, -0.02, 0.35], [0.38, -2.19, -0.43], [0.72, -0.64, -2.67]]}]}, "structure": {"cell": {"a": 4.018, "b": 13.094, "c": 5.7}, "sites": [["Ag", "4d", 0.0773, 0.1721, 0.25], ["La", "4d", 0.2623, 0.9182, 0.25], ["O", "4c", 0.8305, 0.25, 0], ["O", "8e", 0.255, 0.0796, 0.0068]], "relaxed_in": "r²SCAN", "starting_structure": "a calculated one from the Open Quantum Materials Database"}, "ground_state": {"method": "r²SCAN", "program": "dft", "energy_above_hull_meV_per_atom": 0, "magnetic_order": "none"}, "notes_on_the_results": {"notes": ["The remaining notes are on the crystal's structure and ground state.", "Learned potentials relaxed some other structures of this formula and put them higher, and DFT didn't calculate them, so one may still be lower."]}, "run_times": {"this_property": ["HSE06 single point (20 atoms, 16 k-points): 18 s on 16 vCPUs (AMD EPYC).", "HSE06 DFPT permittivity and Born charges with their ground state (20 atoms, 16 k-points, further k-points of its own for the field's response): 1.9 min on 16 vCPUs (AMD EPYC).", "Together these used 36 vCPU-minutes."]}}